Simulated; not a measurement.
{"formula": "GaSeBr7", "space_group": "Pc", "property": "band gap", "method": {"name": "HSE06, without phonons or spin–orbit coupling, but for the values that name the coupling", "program": "dft", "known_error": ""}, "notes": ["HSE06's band edges were sought on its k-mesh, at points where the ground state's bands lie at or near their edges, and where its own levels pointed to a narrower gap. So a place that symmetry doesn't fix is usually taken from those bands, and is only rough.", "Coordinates of k are in the reciprocal axes of the conventional cell."], "values": {"band_gap_eV": 3.12, "gap_type": "indirect", "valence_top_at": "Γ", "conduction_bottom_at": "near k = (0.23, 0.29, 0.33)", "least_direct_gap_eV": 3.18, "least_direct_gap_at": "near k = (0.21, 0.29, −0.54)", "band_gap_with_spin_orbit_eV": 3.03}, "structure": {"cell": {"a": 6.513, "b": 6.442, "c": 14.593, "beta": 100.97}, "sites": [["Ga", "2a", 0, 0.0073, 0], ["Se", "2a", 0.2766, 0.4235, 0.163], ["Br", "2a", 0.1247, 0.3731, 0.7649], ["Br", "2a", 0.3389, 0.1273, 1.0004], ["Br", "2a", 0.4743, 0.1945, 0.2706], ["Br", "2a", 0.5469, 0.3615, 0.6341], ["Br", "2a", 0.7782, 0.153, 0.8708], ["Br", "2a", 0.9017, 0.1255, 0.138], ["Br", "2a", 0.9716, 0.3525, 0.49]], "relaxed_in": "r²SCAN+rVV10", "starting_structure": "a measured one from the Crystallography Open Database"}, "ground_state": {"method": "r²SCAN+rVV10", "program": "dft", "energy_above_hull_meV_per_atom": 0, "band_gap_eV": 2.4, "magnetic_order": "none"}, "notes_on_the_results": {"notes": ["The gap with spin–orbit coupling is HSE06's, less the 0.09 eV that the coupling takes from the gap in r²SCAN on this structure."]}, "run_times": {"this_property": ["HSE06 single point with band energies (18 atoms, 18 k-points, bands at 9 k-points): 43 s on 32 vCPUs (Intel Xeon).", "r²SCAN single point (18 atoms, 18 k-points): 19 s on 4 vCPUs (AMD EPYC).", "r²SCAN single point (18 atoms, 72 k-points): 10 s on 16 vCPUs (AMD EPYC).", "r²SCAN single point with band energies, 3 runs (18 atoms, 18 k-points): from 12 s (bands at 35 k-points) to 20 s (bands at 56 k-points) on 16 vCPUs, summing to 48 s.", "r²SCAN+SOC single point with band energies (18 atoms, 18 k-points, with a search for the band edges over many further k-points): 1.9 min on 16 vCPUs (AMD EPYC).", "Together these used 71 vCPU-minutes.", "Of these, the runs added for a study of the band edges with spin–orbit coupling (methods run: r²SCAN, r²SCAN+SOC) used 48 vCPU-minutes.", "A calculation may also rest on runs that weren't added for it."]}}